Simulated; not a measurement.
{"formula": "Pu2F5", "space_group": "C2/c", "property": "magnetic ground state among collinear orders", "method": {"name": "r²SCAN", "program": "dft", "known_error": "On compounds of Ce, Yb and the actinides in our tests, it told rightly whether a magnet has a net moment or is an antiferromagnet in 29 of 41, and gave moments to 30 of 43 that have no magnetic order."}, "notes": ["The moments are spins alone, and a site's is that within a sphere whose radius is about 0.4 of its atom's shortest bond.", "The values with spin–orbit coupling rest on a further run, with no atom moved and the spins started along c. All the others leave it out. A small change in an actinide's spin doesn't show that the coupling matters little.", "A partly filled 5f shell has several states in r²SCAN, and a calculation can end in one that is up to 0.1 eV per atom above the lowest, with another gap and another ranking of the magnetic orders.", "The moments on plutonium are the spins alone, without the orbital moment, which opposes the spin and is usually as large or larger. The real moments on plutonium, and their order, may be quite different, or they may vanish. With five 5f electrons plutonium's real moment is about 1 μB at most, and with six it is zero, so a larger spin here doesn't mean a larger real moment.", "r²SCAN puts the filled 5f levels of plutonium too high and the empty ones too low, so the real gap may be much wider than r²SCAN's, as it was by 1.5 to 2 eV in our tests of three dioxides."], "caution": "Some of these results are doubtful; see the notes after them.", "values": {"magnetic_order": "antiferromagnetic", "kind_of_order_is_decided_in_this_method": true, "net_moment_μB_per_formula_unit": 0.0, "site_moments_μB": {"Pu": [4.8, -4.8]}, "with_spin_orbit": {"sizes_of_spin_moments_μB": {"Pu": 4.64}}, "without_it_on_the_same_k_points": {"sizes_of_spin_moments_μB": {"Pu": 4.8}}, "list_of_orders": [{"order": "the ground state's order (spins opposed in all of the Pu–Pu pairs at 3.88 Å, all at 4.03 Å, all at 4.54 Å, none at 4.58 Å, none at 4.62 Å and all at 4.98 Å)", "energy_meV_per_magnetic_atom": -2.4}, {"order": "spins opposed in all of the Pu–Pu pairs at 3.88 Å, half at 4.03 Å, all at 4.54 Å, all at 4.58 Å, none at 4.62 Å and all at 4.98 Å", "energy_meV_per_magnetic_atom": -1.4}, {"order": "spins opposed in half of the Pu–Pu pairs at 3.88 Å, 1/4 at 4.03 Å, half at 4.54 Å, half at 4.58 Å, none at 4.62 Å and half at 4.98 Å", "energy_meV_per_magnetic_atom": -0.7}, {"order": "spins opposed in half of the Pu–Pu pairs at 3.88 Å, 3/4 at 4.03 Å, half at 4.54 Å, half at 4.58 Å, none at 4.62 Å and half at 4.98 Å", "energy_meV_per_magnetic_atom": -0.2}, {"order": "parallel spins", "energy_meV_per_magnetic_atom": 0}]}, "structure": {"cell": {"a": 13.014, "b": 4.615, "c": 6.964, "beta": 100.29}, "sites": [["Pu", "8f", 0.1104, 0.1851, 0.0807], ["F", "4e", 0, 0.8484, 0.25], ["F", "8f", 0.0796, 0.3223, 0.4319], ["F", "8f", 0.2222, 0.0806, 0.8417]], "relaxed_in": "r²SCAN", "starting_structure": "a calculated one from the Alexandria database"}, "ground_state": {"method": "r²SCAN", "program": "dft", "energy_above_hull_meV_per_atom": 30}, "notes_on_the_results": {"notes": ["By their coarse meshes of k-points, the list's energies can be several meV off.", "Another structure of this formula, one from Alexandria in space group Ibam, lies 30 meV per atom below the crystal.", "Spins are parallel out to 3.36 Å, and opposed in all of the Pu–Pu pairs at 3.88 Å and in all at 4.03 Å. The spins form alternating (1 0 −1) layers, 3.3 Å apart. The pairs that F bridges at over 140° are Pu–F–Pu at 4.58 Å (142°), all parallel; and Pu–F–Pu at 4.97 Å (173°), all opposed.", "This is the lowest state found from 12 collinear starts. The list's distances and energies, per Pu, are from rougher runs with fewer k-points, on the structure relaxed from parallel spins. With the two compared states relaxed and with the full k-points, this state lies 2.5 meV per Pu below parallel spins. The list leaves out further states, from +1.2 up.", "The ground state's band edges weren't searched for again with spin–orbit coupling, so its gap with that may be too wide."]}}